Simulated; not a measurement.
{"formula": "Sr2ScAlS5", "space_group": "Cmc2_1", "property": "phonon spectrum", "method": {"name": "harmonic phonons by finite displacements in r²SCAN", "program": "The DFT code for the forces and phonopy 4.13 for the interpolation, with our own scripts for the force constants and sums", "known_error": "In our tests of r²SCAN on insulators without moments, the highest optical frequency at Γ, without any longitudinal shift, was typically 1.3% from the measured one (91 crystals) and the entropy at 298 K 1.2% (62), with nine in ten within about 6 and 4%, but one soft polar mode was 30% too low."}, "notes": ["The force constants are from frozen waves at 6 distinct wavevectors, on a superlattice that is at least 7 Å across.", "The LO–TO splitting is from Born charges and ε∞ found by perturbation theory with r²SCAN.", "The optical frequencies at Γ are without the shift of the longitudinal modes.", "On a superlattice under 10 Å across the displacements may be off by 5% or more, since it has few of the long waves on which they rest.", "The sums over the modes are given whether or not the crystal survives to each temperature, and leave out anharmonicity and thermal expansion.", "An instability between the calculated wavevectors could be missed, as could a weak one to a uniform strain.", "The Debye temperature is that of a Debye spectrum with the same mean frequency, and can lie far from the usual one, which rests on the sound waves.", "The dispersion's lines are in the reciprocal axes of the conventional cell, and run from Γ up to the wave that doubles the primitive cell. A point with * is interpolated, which is least sure for the lowest branches, and can make a real mode imaginary. At ζ = 0 the longitudinal modes have their shift for that direction. On a superlattice under 10 Å across, a low mode with * can be off by half or more, as one was in our test of HfVGe.", "Wavevectors q are in the reciprocal axes of the conventional cell. After ≡ comes the shortest equivalent one.", "The remaining notes are on the crystal's structure and ground state.", "The gap in r²SCAN is typically 20 to 30% too narrow, by our tests."], "values": {"has_imaginary_modes": false, "highest_frequency_cm-1": 522, "optical_frequencies_at_gamma_cm-1": [59, 67, 69, 77, 86, 91, 94, 95, 98, 106, 108, 111, 116, 125, 134, 140, 142, 148, 154, 173, 176, 179, 180, 192, 197, 197, 199, 204, 207, 211, 216, 230, 230, 234, 235, 243, 254, 272, 286, 294, 312, 323, 327, 330, 330, 385, 386, 416, 416, 497, 519], "highest_longitudinal_frequency_at_gamma_cm-1": 522, "frequencies_at_zone_boundary_cm-1": {"q = (1, 0, 0) ≡ (0, 1, 0)": [34, 54, 59, 59, 60, 68, 82, 84, 85, 91, 91, 93, 101, 102, 106, 120, 130, 137, 142, 145, 148, 151, 172, 177, 179, 180, 187, 191, 197, 199, 204, 207, 218, 224, 229, 234, 235, 243, 247, 258, 275, 291, 295, 309, 328, 330, 336, 353, 385, 386, 428, 437, 497, 521], "q = (0, 0, 1/2)": [36, 36, 45, 45, 60, 60, 84, 84, 90, 90, 94, 94, 103, 103, 115, 115, 139, 139, 144, 144, 154, 154, 174, 174, 178, 178, 194, 194, 198, 198, 206, 206, 216, 216, 233, 233, 234, 234, 253, 253, 282, 282, 312, 312, 324, 324, 336, 336, 386, 386, 418, 418, 517, 517], "q = (1, 0, 1/2) ≡ (0, 1, 1/2)": [44, 44, 61, 61, 68, 68, 73, 73, 84, 84, 102, 102, 107, 107, 111, 111, 131, 131, 145, 145, 147, 147, 175, 175, 178, 178, 187, 187, 197, 197, 206, 206, 221, 221, 234, 234, 236, 236, 254, 254, 286, 286, 303, 303, 328, 328, 344, 344, 386, 386, 429, 429, 512, 512], "q = (1/2, 1/2, 0)": [64, 66, 82, 82, 95, 96, 107, 108, 122, 123, 134, 136, 144, 146, 151, 152, 158, 164, 165, 166, 169, 172, 180, 182, 186, 191, 201, 208, 213, 216, 222, 223, 230, 232, 246, 247, 248, 251, 256, 261, 278, 281, 286, 287, 311, 311, 349, 353, 394, 395, 406, 410, 477, 479], "q = (1/2, 1/2, 1/2)": [65, 65, 82, 82, 96, 96, 107, 107, 123, 123, 135, 135, 147, 147, 149, 149, 158, 158, 166, 166, 173, 173, 180, 180, 190, 190, 203, 203, 214, 214, 223, 223, 231, 231, 245, 245, 250, 250, 259, 259, 282, 282, 284, 284, 311, 311, 351, 351, 394, 394, 408, 408, 478, 478]}, "dispersion_cm-1": {"(ζ, 0, 0)": {"ζ = 0": [0, 0, 0, 59, 67, 69, 77, 86, 91, 94, 95, 100, 106, 108, 111, 116, 125, 134, 141, 142, 148, 154, 173, 176, 180, 183, 192, 197, 198, 199, 204, 211, 217, 217, 230, 230, 235, 243, 254, 272, 286, 294, 305, 311, 323, 327, 330, 330, 385, 416, 416, 430, 497, 519], "ζ = 1/2*": [64, 66, 82, 82, 95, 96, 107, 108, 121, 123, 135, 136, 143, 147, 151, 152, 157, 164, 164, 166, 170, 171, 180, 182, 184, 192, 201, 208, 213, 216, 221, 224, 230, 232, 245, 247, 249, 251, 256, 260, 278, 281, 286, 287, 311, 311, 349, 353, 394, 395, 406, 410, 477, 479], "ζ = 1": [34, 54, 59, 59, 60, 68, 82, 84, 85, 91, 91, 93, 101, 102, 106, 120, 130, 137, 142, 145, 148, 151, 172, 177, 179, 180, 187, 191, 197, 199, 204, 207, 218, 224, 229, 234, 235, 243, 247, 258, 275, 291, 295, 309, 328, 330, 336, 353, 385, 386, 428, 437, 497, 521]}, "(0, ζ, 0)": {"ζ = 0": [0, 0, 0, 59, 68, 69, 77, 86, 91, 95, 98, 101, 106, 108, 113, 116, 132, 134, 140, 142, 148, 154, 173, 176, 179, 182, 193, 197, 197, 199, 204, 207, 211, 217, 230, 234, 235, 235, 254, 265, 272, 290, 294, 318, 323, 330, 330, 353, 385, 386, 416, 441, 497, 522], "ζ = 1/2*": [25, 31, 44, 56, 67, 69, 77, 83, 86, 91, 97, 99, 104, 107, 109, 119, 125, 139, 141, 144, 148, 152, 173, 177, 179, 181, 190, 193, 197, 199, 204, 207, 215, 220, 230, 234, 235, 237, 252, 262, 274, 290, 295, 312, 327, 330, 333, 353, 385, 386, 421, 440, 497, 522], "ζ = 1": [34, 54, 59, 59, 60, 68, 82, 84, 85, 91, 91, 93, 101, 102, 106, 120, 130, 137, 142, 145, 148, 151, 172, 177, 179, 180, 187, 191, 197, 199, 204, 207, 218, 224, 229, 234, 235, 243, 247, 258, 275, 291, 295, 309, 328, 330, 336, 353, 385, 386, 428, 437, 497, 521]}, "(0, 0, ζ)": {"ζ = 0": [0, 0, 0, 63, 67, 69, 77, 86, 91, 94, 96, 98, 108, 111, 114, 116, 125, 138, 140, 148, 149, 154, 175, 176, 179, 180, 192, 197, 197, 199, 204, 207, 217, 218, 230, 234, 234, 235, 243, 264, 276, 286, 311, 313, 323, 327, 330, 339, 385, 386, 416, 419, 515, 519], "ζ = 1/4*": [19, 23, 31, 53, 65, 69, 79, 88, 91, 92, 96, 97, 101, 107, 114, 115, 134, 139, 141, 147, 151, 154, 174, 177, 178, 179, 193, 196, 197, 199, 204, 206, 216, 217, 231, 234, 234, 235, 246, 260, 278, 285, 312, 313, 323, 325, 333, 338, 385, 386, 417, 418, 515, 518], "ζ = 1/2": [36, 36, 45, 45, 60, 60, 84, 84, 90, 90, 94, 94, 103, 103, 115, 115, 139, 139, 144, 144, 154, 154, 174, 174, 178, 178, 194, 194, 198, 198, 206, 206, 216, 216, 233, 233, 234, 234, 253, 253, 282, 282, 312, 312, 324, 324, 336, 336, 386, 386, 418, 418, 517, 517]}}, "density_of_states": {"bin_width_cm-1": 40, "percent_of_modes": [1, 7, 14, 14, 14, 16, 10, 8, 5, 2, 5, 1, 3, 0]}, "mean_frequency_cm-1": 213, "mean_frequency_by_element_cm-1": {"Sr": 112, "Sc": 211, "Al": 325, "S": 231}, "debye_temperature_of_the_mean_frequency_K": 408, "widest_gap_cm-1": 36, "branch_groups": [{"branches": 48, "range_cm-1": [0, 353], "kinetic_energy_percent": {"S": 58, "Sr": 25, "Sc": 12}}, {"branches": 4, "range_cm-1": [385, 441], "kinetic_energy_percent": {"Al": 56, "S": 39}}, {"branches": 2, "range_cm-1": [477, 522], "kinetic_energy_percent": {"Al": 62, "S": 37}}], "zero_point_energy_meV_per_atom": 39.6, "vibrational_free_energy_meV_per_atom": {"50 K": 39, "100 K": 36, "200 K": 21, "298 K": -5, "600 K": -124, "1000 K": -341}, "vibrational_entropy_J_per_K_mol_atoms": {"50 K": 2.5, "100 K": 8.8, "200 K": 20.5, "298 K": 29.1, "600 K": 45.6, "1000 K": 58.1}, "isochoric_heat_capacity_J_per_K_mol_atoms": {"50 K": 5.4, "100 K": 13.1, "200 K": 20.2, "298 K": 22.5, "600 K": 24.3, "1000 K": 24.7}, "isochoric_specific_heat_at_298_K_J_per_g_K": 0.497, "mean_on_site_force_constant_N_per_m": {"Sr": 77, "Sc": 136, "Al": 201, "S": 116}, "rms_displacement_along_one_axis_at_298_K_Å": {"Sr": 0.106, "Sc": 0.091, "Al": 0.094, "S": 0.096}, "rms_displacement_along_one_axis_at_0_K_Å": {"Sr": 0.045, "Sc": 0.047, "Al": 0.052, "S": 0.053}, "rms_displacement_by_axis_at_298_K_Å": {"Sr": {"a": 0.087, "b": 0.115, "c": 0.113}, "Sc": {"a": 0.085, "b": 0.092, "c": 0.096}, "Al": {"a": 0.086, "b": 0.097, "c": 0.098}, "S": {"a": 0.09, "b": 0.098, "c": 0.099}}}, "structure": {"cell": {"a": 3.864, "b": 17.317, "c": 12.316}, "sites": [["Sr", "4a", 0, 0.1164, 0], ["Sr", "4a", 0, 0.1298, 0.3616], ["Sc", "4a", 0, 0.2101, 0.6544], ["Al", "4a", 0, 0.4393, 0.2479], ["S", "4a", 0, 0.0495, 0.647], ["S", "4a", 0, 0.2919, 0.0176], ["S", "4a", 0, 0.3132, 0.3019], ["S", "4a", 0, 0.3516, 0.6769], ["S", "4a", 0, 0.5007, 0.4039]], "relaxed_in": "r²SCAN", "starting_structure": "a calculated one from the Alexandria database"}, "ground_state": {"method": "r²SCAN", "program": "dft", "energy_above_hull_meV_per_atom": 12, "magnetic_order": "none"}, "notes_on_the_results": {"notes": ["The zone's boundary is listed only where a wave doubles the cell. The softest mode there has 62% of its kinetic energy on Sr, 25% on S and 12% on Sc, and moves the atoms mostly along c. Sr moves furthest."]}, "run_times": {"this_property": ["r²SCAN single point (18 atoms, 80 k-points): 43 s on 4 vCPUs (AMD EPYC).", "r²SCAN single point, 144 runs: from 12 s (18 atoms, 80 k-points) to 68 s (36 atoms, 40 k-points) on 16 vCPUs, summing to 70 min.", "r²SCAN DFPT permittivity and Born charges with their ground state (18 atoms, 81 k-points, further k-points of its own for the field's response): 26 s on 16 vCPUs (AMD EPYC).", "phonopy, phonon spectrum and thermal properties from given force constants (18 atoms): 4 s on 4 vCPUs (AMD EPYC).", "phonopy, phonon density of states from given force constants (18 atoms): 3 s on 4 vCPUs (AMD EPYC).", "phonopy, phonon dispersion from given force constants (18 atoms): 2 s on 4 vCPUs (AMD EPYC).", "Together these used 19 vCPU-hours."]}}